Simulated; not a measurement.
{"formula": "Mg3Rh2Ag", "space_group": "P4/mmm", "property": "plasma frequency and Fermi velocity", "method": {"name": "r²SCAN", "program": "The DFT code and BoltzTraP2 26.3.1", "known_error": "In our tests on 28 metals, its plasma frequencies missed the measured ones by 13% in the median and were mostly too high, most of all in the magnets Fe and FeSn, at 1.7 and 2.6 times the measured."}, "notes": ["BoltzTraP2 interpolated the bands from 216 irreducible k-points. The sums over the Fermi surface are at 300 K, without spin–orbit coupling. The plasma frequency is Drude's, unscreened. All electrons are taken to have one mean free path λ, which isn't calculated. Correlations that make electrons heavier are left out."], "structure": {"cell": {"a": 3.179, "c": 9.331}, "sites": [["Mg", "1a", 0, 0, 0], ["Mg", "2g", 0, 0, 0.3124], ["Rh", "2h", 0.5, 0.5, 0.1639], ["Ag", "1d", 0.5, 0.5, 0.5]], "relaxed_in": "r²SCAN", "starting_structure": "a calculated one from the Open Quantum Materials Database"}, "values": {"plasma_frequency_eV": 5.2, "rms_fermi_velocity_1e5_m_per_s": 7.34, "resistivity_times_mean_free_path_1e-16_ohm_m2": 14.1, "lowest_plasma_frequency_eV": 5.17, "highest_plasma_frequency_eV": 5.27, "resistivity_times_mean_free_path_along_best_axis_1e-16_ohm_m2": 13.5, "resistivity_times_mean_free_path_along_worst_axis_1e-16_ohm_m2": 15.5}, "ground_state": {"method": "r²SCAN", "program": "dft", "energy_above_hull_meV_per_atom": 15, "magnetic_order": "none"}, "notes_on_the_results": {"notes": ["The plasma frequency is 5.17 eV in the ab plane and 5.27 along c, with a root mean square of 5.20. On their own k-mesh, these sums have 0.30 states per eV and atom at the Fermi level.", "The resistivity times λ is 13.5 × 10⁻¹⁶ Ω m² in the ab plane and 15.5 along c, with a harmonic mean of 14.1.", "The remaining notes are on the crystal's structure and ground state.", "The crystal lies 15 meV per atom above another structure of this formula, one from Alexandria in space group Cmmm."]}, "run_times": {"this_property": ["r²SCAN single point with band energies, 3 runs (6 atoms, 432 k-points): from 10 s (bands at 90 k-points) to 16 s (bands at 216 k-points) on 4 vCPUs (AMD EPYC), summing to 41 s.", "BoltzTraP2, band interpolation and Boltzmann transport, 2 runs (6 atoms): 15 s (6 bands, 90 irreducible k-points) and 17 s (7 bands, 216 irreducible k-points) on 4 vCPUs (AMD EPYC).", "Together these used 4.9 vCPU-minutes."]}}